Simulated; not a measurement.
{"formula": "Y2Rh3Zn", "space_group": "P6_3/mmc", "property": "electric field gradients and quadrupole couplings", "method": {"name": "r²SCAN", "program": "dft", "known_error": "In our tests on 74 crystals, 83 quadrupole couplings of various elements lay typically 10% from the measured ones, and within 25% four times in five, though small ones can be far off."}, "notes": ["The gradients are for atoms at rest. Vzz is the tensor's principal value of largest size. A coupling is the size of eQVzz/h, for the isotope's tabulated quadrupole moment Q (Stone, IAEA, INDC(NDS)-0833, 2021)."], "caution": "Some of these results are doubtful; see the notes after them.", "values": {"sites": {"Y": {"Vzz_1e21_V_per_m2": 0.68, "asymmetry": 0.0}, "Rh": {"Vzz_1e21_V_per_m2": -7.96, "asymmetry": 0.26}, "Zn": {"Vzz_1e21_V_per_m2": -5.04, "asymmetry": 0.0, "Vzz_axis": "along c", "isotope": "67Zn", "quadrupole_coupling_size_MHz": 14.9, "highest_NQR_line_MHz": 4.46}}}, "structure": {"cell": {"a": 5.499, "c": 8.091}, "sites": [["Y", "4f", "1/3", "2/3", 0.0584], ["Rh", "6h", 0.833, 0.666, 0.25], ["Zn", "2a", 0, 0, 0]], "relaxed_in": "r²SCAN", "starting_structure": "a calculated one from the Alexandria database"}, "ground_state": {"method": "r²SCAN", "program": "dft", "energy_above_hull_meV_per_atom": 21, "magnetic_order": "none"}, "notes_on_the_results": {"notes": ["At Y and Rh, a coarser mesh of k-points may change the gradient by up to a quarter, or by 0.04 × 10²¹ V/m² where it is small.", "The remaining notes are on the crystal's structure and ground state.", "The crystal lies 21 meV per atom above another structure of this formula, one built by analogy with a form of Y₂Rh₃Pt, in space group R-3m."]}, "run_times": {"this_property": ["r²SCAN single point with electric field gradients (12 atoms, 1,152 k-points): 8 s on 16 vCPUs (AMD EPYC).", "r²SCAN single point with electric field gradients (12 atoms, 486 k-points): 30 s on 4 vCPUs (Intel Xeon).", "Together these used 4.1 vCPU-minutes."]}}